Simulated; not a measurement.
{"formula": "BaRhGa", "space_group": "P4/nmm", "property": "optical response and colour of a metal", "method": {"name": "r²SCAN+rVV10", "program": "dft", "known_error": "In our tests on 21 metals, its reflectance near 633 nm missed the measured one by 4 percentage points in the median, but by 19 to 28 in copper, TiN and AuAl₂, and in an earlier test by 38 in VN."}, "notes": ["The spectrum is that of independent particles, without local fields or spin–orbit coupling. The free electrons' damping isn't calculated, but taken as 0.1 eV. The transitions between bands are smeared by 0.1 eV, and their lifetimes, which would smooth peaks and dips, are left out.", "A reflectance is a flat surface's at normal incidence, and the colour is that of its mirror reflection in daylight. They and ε are means over polarisations. The film is free-standing and has that mean ε, and the sunlight is AM1.5G. The sphere is far smaller than the wavelength, and a value for a range is a mean over photon energy. The dip is the lowest clear local minimum from 390 to 750 nm, and its place is only rough.", "Local fields would change ε most for light polarised perpendicular to its layers."], "caution": "Some of these results are doubtful; see the notes after them.", "values": {"unscreened_plasma_energy_of_free_electrons_eV": null, "polarisation_of_plasmon_and_onset": "none, as they are those of the mean ε", "lowest_plasmon_eV": null, "interband_onset_eV": null, "reflectance_percent": {"450 nm": 54, "550 nm": 46, "633 nm": 48, "650 nm": 50}, "permittivity_at_633_nm": {"ε1": 0.48, "ε2": 15}, "dip_in_reflectance": {"wavelength_nm": 580, "reflectance_percent": 45}, "interband_ε2": {"0.5 eV": 25, "0.75 eV": 42, "1 eV": 33, "1.25 eV": 23, "1.5 eV": 23, "2 eV": 15, "3 eV": 8.0, "5 eV": 3.7}, "colour_CIELAB": {"L*": 74, "a*": 2, "b*": -6, "C*": 6}, "sunlight_absorbed_by_an_opaque_piece_percent": 48, "daylight_through_a_10_nm_film_percent": 29, "width_of_hyperbolic_range_eV": 0.0, "absorption_of_a_small_sphere_in_water_um2_per_um3": {"400 to 700 nm": 20, "700 to 1350 nm": 5.6}, "mean_interband_ε2_from_800_to_2500_nm": 30}, "structure": {"origin_choice": 2, "cell": {"a": 4.444, "c": 8.001}, "sites": [["Ba", "2c", 0.25, 0.25, 0.3025], ["Rh", "2a", 0.75, 0.25, 0], ["Ga", "2c", 0.25, 0.25, 0.854]], "relaxed_in": "r²SCAN+rVV10", "starting_structure": "a calculated one from the Open Quantum Materials Database"}, "ground_state": {"method": "r²SCAN+rVV10", "program": "dft", "energy_above_hull_meV_per_atom": 0, "magnetic_order": "none"}, "notes_on_the_results": {"notes": ["In this method it is a semimetal, whose few free carriers depend on how the Fermi level is smeared. Their plasma energy comes out about 1.1 eV (1.1 across c and 0.9 along c), which is too rough to count as a value, and the plasmon gets none either.", "Up to 8 eV, the mean ε₂ of the transitions between bands has local peaks of 42 at 0.8 eV and 4.4 at 5.5 eV. It is already over 1 at 0.3 eV, the lowest energy that is looked at, so no onset is given.", "At 633 nm, by axis, ε is 1.1 + 19i across c and −0.74 + 7.2i along c. Depending on the polarisation, it reflects 52% across c and 39% along c, a contrast of 13 points.", "Between 0.5 and 5 eV, a small sphere of it in water absorbs with its most prominent peak at 4.32 eV, where its cross-section for each volume is 88 μm² per μm³ and ε is −2.0 + 3.5i for the polarisation that absorbs most. The sphere's plasmon needs ε₁ near −3.5 and a small ε₂.", "From 2.25 eV to 4.53 eV, ε₁ is negative for one polarisation and positive for another, and that is the widest of several such stretches. But to count as hyperbolic it has to be larger in size than ε₂ in both, and no such range is 0.05 eV wide. Within that stretch it comes nearest at 2.62 eV, where ε is −7.8 + 14i across c and 5.4 + 10i along c.", "The remaining notes are on the crystal's structure and ground state.", "The ground state's bands, in r²SCAN+rVV10, touch or overlap only slightly, and that functional can close a real gap."]}, "run_times": {"this_property": ["r²SCAN+rVV10 single point with independent-particle optics (6 atoms, 384 k-points, 192-point k-mesh for the optics, 106 bands, k·p interpolation between the k-points): 39 s on 4 vCPUs (AMD EPYC)."]}}